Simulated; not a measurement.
{"formula": "Ba5Ga4", "space_group": "C2/m", "property": "magnetic moments under pressure", "method": {"name": "r²SCAN, from cells of slightly less and more volume with the shape and atoms relaxed, at 0 K", "program": "dft", "known_error": "In our tests of r²SCAN on three strongly magnetic metals, the net moment's fall with pressure was within 12% of the measured one in two of them, but three times too small in YFe₂, and in 29 crystals whose d ln m/d ln V was 1 or more, another meta-GGA found no magnetic order in half, and typically differed by a factor of two in the rest."}, "caution": "Some of these results are doubtful; see the notes after them.", "structure": {"cell": {"a": 10.054, "b": 5.892, "c": 11.202, "beta": 107.37}, "sites": [["Ba", "2a", 0, 0, 0], ["Ba", "4i", 0.1379, 0, 0.3984], ["Ba", "4i", 0.2728, 0, 0.8166], ["Ga", "4i", 0.3805, 0, 0.1512], ["Ga", "4i", 0.4714, 0, 0.3842]], "relaxed_in": "r²SCAN", "starting_structure": "a calculated one from the Alexandria database"}, "values": {"log_moment_slope_with_log_volume": null, "hydrostatic_bulk_modulus_GPa": null}, "ground_state": {"method": "r²SCAN", "program": "dft", "energy_above_hull_meV_per_atom": 26, "magnetic_order": "ferromagnetic", "kind_of_order_is_decided_in_this_method": false}, "notes_on_the_results": {"notes": ["Under pressure the cell's shape doesn't follow smoothly, so the numbers that follow may be far off, and don't count as results. With 2% less and more volume (steps of 0.02 in ln V), and the shape and atoms relaxed, in the same magnetic order, the pressure changes by +0.48 and −0.44 GPa, which is a bulk modulus of 22.8 GPa. Each 1% of volume changes a by 0.10%, b by 0.53% and c by 0.35%, and the angles too. The integral of the spin density's size, which is 0.08 μB per atom, changes by −5.95% when squeezed and by +4.24% when stretched, so d ln m/d ln V is 2.55. The net moment changes by −0.041 and +0.029 μB per formula unit.", "The remaining notes are on the crystal's structure and ground state.", "The magnetic order is undecided, since no order with opposed spins was tried. DFT often gives a metal weak moments that the real one lacks, so this one's may not be real."]}, "run_times": {"this_property": ["r²SCAN relaxation in a fixed cell, 9 runs (9 atoms, 288 k-points, spin-polarised): from 41 s to 2.9 min (both of those: 4 steps) on 16 vCPUs, summing to 13 min."]}}